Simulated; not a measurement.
{"formula": "FeCo6Ni", "space_group": "Amm2", "property": "magnetic moments under pressure", "method": {"name": "r²SCAN, from cells of slightly less and more volume with the shape and atoms relaxed, at 0 K", "program": "dft", "known_error": "In our tests of r²SCAN on three strongly magnetic metals, the net moment's fall with pressure was within 12% of the measured one in two of them, but three times too small in YFe₂, and in 29 crystals whose d ln m/d ln V was 1 or more, another meta-GGA found no magnetic order in half, and typically differed by a factor of two in the rest."}, "notes": ["The remaining notes are on the crystal's structure and ground state.", "r²SCAN puts the magnetic metals Cr, Fe and Co too low in energy beside many of their compounds, so one that has been made can seem unstable, most of all where that element is among its competing phases.", "r²SCAN can give a metal moments that are too large, or that the real one lacks, and can choose the wrong order."], "caution": "Some of these results are doubtful; see the notes after them.", "structure": {"cell": {"a": 4.067, "b": 4.902, "c": 8.666}, "sites": [["Fe", "2a", 0, 0, 0], ["Co", "2a", 0, 0, 0.5044], ["Co", "2b", 0.5, 0, 0.3461], ["Co", "4d", 0, 0.2471, 0.2533], ["Co", "4e", 0.5, 0.2516, 0.5967], ["Ni", "2b", 0.5, 0, 0.8407]], "relaxed_in": "r²SCAN", "starting_structure": "a calculated one from the Alexandria database"}, "values": {"log_moment_slope_with_log_volume": 0.59, "hydrostatic_bulk_modulus_GPa": 198}, "ground_state": {"method": "r²SCAN", "program": "dft", "energy_above_hull_meV_per_atom": 82, "magnetic_order": "ferromagnetic"}, "notes_on_the_results": {"notes": ["With 2% less and more volume (steps of 0.02 in ln V), and the shape and atoms relaxed, in the same magnetic order, the pressure changes by +4.14 and −3.79 GPa, which is a bulk modulus of 198 GPa. Each 1% of volume changes a by 0.42%, b by 0.10% and c by 0.48%.", "The integral of the spin density's size, which is 2.05 μB per atom, changes by −1.24% when squeezed and by +1.12% when stretched, so d ln m/d ln V is 0.59. The net moment changes by −0.180 and +0.164 μB per formula unit.", "Its elastic constants didn't settle whether the structure is mechanically stable, and these results are for it with its symmetry kept."]}, "run_times": {"this_property": ["r²SCAN relaxation in a fixed cell, 8 runs (8 atoms, 960 k-points, spin-polarised): from 29 s (4 steps) to 1.9 min (5 steps) on 16 vCPUs, summing to 9.2 min."]}}